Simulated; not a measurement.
{"formula": "Fe2VO3(PO4)", "space_group": "Cm", "property": "orbital make-up of the electronic states", "method": {"name": "r²SCAN+U (U = 2.5 eV on Fe and 1 eV on V), with Löwdin's projections of the states", "program": "our DFT code", "known_error": "In our tests on eleven compounds of Cr to Ni, VASP's U, which acts on other orbitals than our DFT code's, gave the d states 1 to 9 points more of the valence edge, in one made the lowest empty state another band's, and moved the d states' centre up by up to 0.4 eV and the anion's p down by up to 0.6 in the five where those were compared, while another choice of orbitals often changes a share by 10 to 60% of itself."}, "notes": ["Our DFT code projects the states on free atoms' orbitals, made orthogonal by Löwdin's method, and our own script averages over energy, so counts and shares are approximate.", "A shell's centre is the mean energy of the middle 80% of its filled states, over all its element's atoms, and its marks are the means around their 10% and 90% points. Its count includes its share of the bonds, so a formally empty shell has one too.", "What a shell has below the lowest energy that is counted, as in the 2s bands of N, O and F, is left out, so its count can be short.", "Energies are from the valence-band top, and states are counted down to −12 eV. A shell may have gaps between its marks, so its centre is a mean and needn't be a level. Weight in a distant band can pull a mark far out, and the centre too.", "The U lowers the filled states of the shell that it acts on and raises the empty ones, so these figures depend on its size.", "The shares of the highest filled and the lowest empty state are means over any states that are degenerate with them. Those within 0.3 eV can differ, since a flatter band nearby can outweigh that state.", "The rest of the states lies in shells that aren't named, such as most elements' outer s, or in no orbital, as between the atoms. Most metals' empty p shells aren't projected on, so their neighbours' counts and shares take in part of that weight.", "The remaining notes are on the crystal's structure and ground state.", "In our tests on oxides, the gap in r²SCAN with a U missed measured ones by 0.5 eV on average, and was about as often too wide as too narrow.", "r²SCAN+U can choose the wrong magnetic order, or give one to a crystal that really has none."], "caution": "The crystal's structure or ground state is in some doubt; see the notes after the results.", "structure": {"cell": {"a": 6.428, "b": 8.59, "c": 4.72, "beta": 101.43}, "sites": [["Fe", "4b", 0, 0.1916, 0], ["V", "2a", 0.2621, 0, 0.5944], ["P", "2a", 0.7341, 0, 0.4053], ["O", "2a", 0.1279, 0, 0.2471], ["O", "2a", 0.5303, 0, 0.533], ["O", "2a", 0.9165, 0, 0.6741], ["O", "4b", 0.2376, 0.3528, 0.2214], ["O", "4b", 0.2599, 0.1681, 0.7879]], "relaxed_in": "r²SCAN+U (U = 2.5 eV on Fe and 1 eV on V)", "starting_structure": "a calculated one from the Open Quantum Materials Database"}, "values": {"filled_shells": {"Fe 3d": {"electrons_per_atom": 6.1, "centre_eV": -3.66, "lower_mark_eV": -6.3, "upper_mark_eV": -0.6}, "V 3d": {"electrons_per_atom": 2.9, "centre_eV": -5.28, "lower_mark_eV": -7.3, "upper_mark_eV": -2.7}, "P 3p": {"electrons_per_atom": 1.0, "centre_eV": -7.27, "lower_mark_eV": -8.3, "upper_mark_eV": -4.4}, "O 2p": {"electrons_per_atom": 5.0, "centre_eV": -4.72, "lower_mark_eV": -7.8, "upper_mark_eV": -2.4}}, "shares_within_0.3_eV_of_the_valence_band_top_percent": {"Fe 3d": 88, "O 2p": 10, "V 3d": 2, "the rest": 1}, "shares_within_0.3_eV_of_the_conduction_band_bottom_percent": {"V 3d": 69, "O 2p": 22, "Fe 3d": 3, "P 3p": 1, "the rest": 5}, "shares_of_the_highest_filled_state_percent": {"Fe 3d": 83, "O 2p": 15, "V 3d": 2}, "shares_of_the_lowest_empty_state_percent": {"V 3d": 71, "O 2p": 22, "Fe 3d": 1, "the rest": 6}, "other_spins_edge_below_the_valence_band_top_eV": 1.16, "other_spins_edge_above_the_conduction_band_bottom_eV": 0.21, "top_and_bottom_have_opposite_spins": true}, "ground_state": {"method": "r²SCAN+U", "program": "our DFT code", "energy_above_hull_meV_per_atom": 20, "magnetic_order": "ferromagnetic", "kind_of_order_is_decided_in_this_method": false}, "notes_on_the_results": {"notes": ["The remaining notes are on the crystal's structure and ground state.", "The magnetic order is undecided, since the lowest states are too close to rank with confidence.", "The electrons with a U may settle in several states, and this is the lowest that a search found in this cell."]}, "run_times": {"this_property": ["Our DFT code, r²SCAN+U single point with density of states (11 atoms, 150 k-points, 1,452-point k-mesh for the density of states, spin-polarised): 69 s on 16 vCPUs (AMD EPYC)."]}}